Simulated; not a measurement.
{"formula": "RhAs3", "space_group": "Im-3", "property": "stiffness", "units": {"bulk modulus": "GPa", "isotropic shear modulus": "GPa", "isotropic Young's modulus": "GPa", "elastic constant C₁₁": "GPa", "elastic constant C₁₂": "GPa", "elastic constant C₁₃": "GPa", "elastic constant C₃₃": "GPa", "elastic constant C₄₄": "GPa", "elastic constant C₆₆": "GPa"}, "notes": ["The starting structure is a measured one from the Crystallography Open Database, with 16 atoms in the primitive cell.", "A method without structure_from relaxed the crystal itself. Its time sums all of its runs on this crystal, with any search of magnetic orders. A method with structure_from starts from that ground state, whose runs its time leaves out, and so does one with relaxed_again_from, which then relaxes the crystal by its own method. Runs on elements and free atoms, which many crystals share, are mostly left out too. Machines differ, so like runs' times can differ severalfold. K-points are counted before symmetry."], "notes_on_several_methods": [{"methods": ["B3LYP", "PBE0", "r²SCAN0", "r²SCANh"], "note": "With unscreened exchange a metal's shear constants may be further off."}, {"methods": ["B3LYP", "HSE06", "HSE06+D3", "HSEsol", "PBE0", "r²SCAN0", "r²SCANh"], "note": "Those differ slightly, which adds to the error of any difference between the runs, and can by itself fail a check."}], "calculated": {"learned potentials": [{"method": "PET-MAD, Reuss's bound at 300 K, on a structure that the potential relaxed and DFT didn't", "program": "the learned potential PET-MAD", "relaxed_again_from": "r²SCAN", "calculation": "quasi-harmonic phonons in a learned potential", "values": {"bulk modulus": 116}, "details": {"bulk modulus": "and 120.7 at 0 K without vibrations"}, "vCPU_hours": 0.2, "longest_run": "The learned potential PET-MAD, relaxation, and quasi-harmonic phonons in supercells (16-atom unit cell): 2.8 min on 4 vCPUs (AMD EPYC)"}, {"method": "PET-OMAD, Reuss's bound at 300 K, on a structure that the potential relaxed and DFT didn't", "program": "the learned potential PET-OMAD", "relaxed_again_from": "r²SCAN", "calculation": "quasi-harmonic phonons in a learned potential", "values": {"bulk modulus": 114}, "details": {"bulk modulus": "and 117.6 at 0 K without vibrations"}, "vCPU_hours": 0.19, "longest_run": "The learned potential PET-OMAD, relaxation, and quasi-harmonic phonons in supercells (16-atom unit cell): 2.7 min on 4 vCPUs (AMD EPYC)"}, {"method": "PET-OMat, Reuss's bound at 300 K, on a structure that the potential relaxed and DFT didn't", "program": "the learned potential PET-OMat", "relaxed_again_from": "r²SCAN", "calculation": "quasi-harmonic phonons in a learned potential", "values": {"bulk modulus": 110}, "details": {"bulk modulus": "and 113.9 at 0 K without vibrations"}, "vCPU_hours": 0.2, "longest_run": "The learned potential PET-OMat, relaxation, and quasi-harmonic phonons in supercells (16-atom unit cell): 2.8 min on 4 vCPUs (AMD EPYC)"}], "the local density approximation": [{"method": "LDA", "program": "our DFT code", "structure_from": "LDA", "calculation": "small strains", "values": {"bulk modulus": 139, "isotropic shear modulus": 82.3, "isotropic Young's modulus": 206, "isotropic Poisson's ratio": 0.252, "elastic constant C₁₁": 259, "elastic constant C₁₂": 78.6, "elastic constant C₁₃": 78.6, "elastic constant C₃₃": 259, "elastic constant C₄₄": 77.4, "elastic constant C₆₆": 77.4}, "vCPU_hours": 1.1, "longest_run": "Our DFT code, LDA relaxation in a fixed cell for the elastic constants (16 atoms, 10×10×10 k-mesh, 5 steps): 2.7 min on 16 vCPUs (AMD EPYC)"}], "GGAs": [{"method": "AM05", "program": "VASP 6.6.1", "structure_from": "AM05", "calculation": "small strains", "values": {"bulk modulus": 131, "isotropic shear modulus": 79.0, "isotropic Young's modulus": 197, "isotropic Poisson's ratio": 0.249, "elastic constant C₁₁": 245, "elastic constant C₁₂": 73.7, "elastic constant C₁₃": 73.7, "elastic constant C₃₃": 245, "elastic constant C₄₄": 74.8, "elastic constant C₆₆": 74.8}}, {"method": "BLYP", "program": "our DFT code", "structure_from": "BLYP", "calculation": "small strains", "values": {"bulk modulus": 95.3, "isotropic shear modulus": 65.7, "isotropic Young's modulus": 160, "isotropic Poisson's ratio": 0.22, "elastic constant C₁₁": 188, "elastic constant C₁₂": 48.8, "elastic constant C₁₃": 48.8, "elastic constant C₃₃": 188, "elastic constant C₄₄": 63.2, "elastic constant C₆₆": 63.2}, "vCPU_hours": 1.5, "longest_run": "Our DFT code, BLYP relaxation in a fixed cell for the elastic constants (16 atoms, 9×9×9 k-mesh, 5 steps): 3.6 min on 16 vCPUs (Intel Xeon)"}, {"method": "PBE", "program": "our DFT code", "structure_from": "PBE", "calculation": "small strains", "values": {"bulk modulus": 116, "isotropic shear modulus": 73.0, "isotropic Young's modulus": 181, "isotropic Poisson's ratio": 0.241, "elastic constant C₁₁": 221, "elastic constant C₁₂": 64.0, "elastic constant C₁₃": 64.0, "elastic constant C₃₃": 221, "elastic constant C₄₄": 69.5, "elastic constant C₆₆": 69.5}, "vCPU_hours": 0.87, "longest_run": "Our DFT code, PBE relaxation in a fixed cell for the elastic constants (16 atoms, 9×9×9 k-mesh, 5 steps): 1.8 min on 16 vCPUs (AMD EPYC)"}, {"method": "PBEsol", "program": "our DFT code", "structure_from": "PBEsol", "calculation": "small strains", "values": {"bulk modulus": 132, "isotropic shear modulus": 78.7, "isotropic Young's modulus": 197, "isotropic Poisson's ratio": 0.251, "elastic constant C₁₁": 246, "elastic constant C₁₂": 74.3, "elastic constant C₁₃": 74.3, "elastic constant C₃₃": 246, "elastic constant C₄₄": 74.2, "elastic constant C₆₆": 74.2}, "vCPU_hours": 1.9, "longest_run": "Our DFT code, PBEsol relaxation in a fixed cell for the elastic constants (16 atoms, 10×10×10 k-mesh, 4 steps): 4.2 min on 16 vCPUs (Intel Xeon)"}, {"method": "PBEsol, Reuss's bound at 300 K, on the crystal relaxed again in that", "program": "Our DFT code; the learned potential PET-OMAD; the learned potential PET-MAD; the learned potential PET-OMat", "relaxed_again_from": "r²SCAN", "calculation": "quasi-harmonic phonons", "notes": ["Learned potentials only chose its wavevectors and screened its stability."], "values": {"bulk modulus": 127}, "details": {"bulk modulus": "and 131.3 at 0 K without vibrations"}, "vCPU_hours": 1.4, "longest_run": "Our DFT code, PBEsol single point (32 atoms, 48 k-points): 45 s on 16 vCPUs (AMD EPYC)"}, {"method": "revPBE", "program": "our DFT code", "structure_from": "revPBE", "calculation": "small strains", "values": {"bulk modulus": 111, "isotropic shear modulus": 71.0, "isotropic Young's modulus": 176, "isotropic Poisson's ratio": 0.236, "elastic constant C₁₁": 212, "elastic constant C₁₂": 60.1, "elastic constant C₁₃": 60.1, "elastic constant C₃₃": 212, "elastic constant C₄₄": 67.9, "elastic constant C₆₆": 67.9}, "vCPU_hours": 0.76, "longest_run": "Our DFT code, revPBE relaxation in a fixed cell for the elastic constants (16 atoms, 9×9×9 k-mesh, 5 steps): 93 s on 16 vCPUs (AMD EPYC)"}, {"method": "RPBE", "program": "our DFT code", "structure_from": "RPBE", "calculation": "small strains", "values": {"bulk modulus": 109, "isotropic shear modulus": 70.2, "isotropic Young's modulus": 173, "isotropic Poisson's ratio": 0.234, "elastic constant C₁₁": 208, "elastic constant C₁₂": 58.7, "elastic constant C₁₃": 58.7, "elastic constant C₃₃": 208, "elastic constant C₄₄": 67.3, "elastic constant C₆₆": 67.3}, "vCPU_hours": 0.85, "longest_run": "Our DFT code, RPBE relaxation in a fixed cell for the elastic constants (16 atoms, 9×9×9 k-mesh, 5 steps): 1.9 min on 16 vCPUs (AMD EPYC)"}], "GGAs with dispersion forces": [{"method": "BEEF-vdW", "program": "VASP 6.6.1", "structure_from": "BEEF-vdW", "calculation": "small strains", "values": {"bulk modulus": 105, "isotropic shear modulus": 68.8, "isotropic Young's modulus": 169, "isotropic Poisson's ratio": 0.231, "elastic constant C₁₁": 202, "elastic constant C₁₂": 56.4, "elastic constant C₁₃": 56.4, "elastic constant C₃₃": 202, "elastic constant C₄₄": 66.2, "elastic constant C₆₆": 66.2}}, {"method": "optB86b-vdW", "program": "VASP 6.6.1", "structure_from": "optB86b-vdW", "calculation": "small strains", "values": {"bulk modulus": 122, "isotropic shear modulus": 75.5, "isotropic Young's modulus": 188, "isotropic Poisson's ratio": 0.244, "elastic constant C₁₁": 232, "elastic constant C₁₂": 67.3, "elastic constant C₁₃": 67.3, "elastic constant C₃₃": 232, "elastic constant C₄₄": 71.2, "elastic constant C₆₆": 71.2}}, {"method": "optB88-vdW", "program": "VASP 6.6.1", "structure_from": "optB88-vdW", "calculation": "small strains", "values": {"bulk modulus": 115, "isotropic shear modulus": 72.7, "isotropic Young's modulus": 180, "isotropic Poisson's ratio": 0.238, "elastic constant C₁₁": 220, "elastic constant C₁₂": 62.1, "elastic constant C₁₃": 62.1, "elastic constant C₃₃": 220, "elastic constant C₄₄": 68.8, "elastic constant C₆₆": 68.8}}, {"method": "PBE+D3", "program": "our DFT code", "structure_from": "PBE+D3", "calculation": "small strains", "values": {"bulk modulus": 127, "isotropic shear modulus": 77.0, "isotropic Young's modulus": 192, "isotropic Poisson's ratio": 0.249, "elastic constant C₁₁": 239, "elastic constant C₁₂": 71.5, "elastic constant C₁₃": 71.5, "elastic constant C₃₃": 239, "elastic constant C₄₄": 72.6, "elastic constant C₆₆": 72.6}, "vCPU_hours": 1.1, "longest_run": "Our DFT code, PBE+D3 relaxation in a fixed cell for the elastic constants (16 atoms, 9×9×9 k-mesh, 4 steps): 2.6 min on 16 vCPUs (Intel Xeon)"}, {"method": "rev-vdW-DF2", "program": "VASP 6.6.1", "structure_from": "rev-vdW-DF2", "calculation": "small strains", "values": {"bulk modulus": 120, "isotropic shear modulus": 74.8, "isotropic Young's modulus": 186, "isotropic Poisson's ratio": 0.242, "elastic constant C₁₁": 228, "elastic constant C₁₂": 65.4, "elastic constant C₁₃": 65.4, "elastic constant C₃₃": 228, "elastic constant C₄₄": 70.6, "elastic constant C₆₆": 70.6}}, {"method": "revPBE+D3", "program": "our DFT code", "structure_from": "revPBE+D3", "calculation": "small strains", "values": {"bulk modulus": 133, "isotropic shear modulus": 78.9, "isotropic Young's modulus": 197, "isotropic Poisson's ratio": 0.252, "elastic constant C₁₁": 248, "elastic constant C₁₂": 74.9, "elastic constant C₁₃": 74.9, "elastic constant C₃₃": 248, "elastic constant C₄₄": 74.1, "elastic constant C₆₆": 74.1}, "vCPU_hours": 1.9, "longest_run": "Our DFT code, revPBE+D3 relaxation in a fixed cell for the elastic constants (16 atoms, 10×10×10 k-mesh, 4 steps): 4.4 min on 16 vCPUs (Intel Xeon)"}, {"method": "rVV10", "program": "VASP 6.6.1", "structure_from": "rVV10", "calculation": "small strains", "values": {"bulk modulus": 107, "isotropic shear modulus": 67.6, "isotropic Young's modulus": 167, "isotropic Poisson's ratio": 0.238, "elastic constant C₁₁": 204, "elastic constant C₁₂": 58.0, "elastic constant C₁₃": 58.0, "elastic constant C₃₃": 204, "elastic constant C₄₄": 64.2, "elastic constant C₆₆": 64.2}}, {"method": "vdW-DF-cx", "program": "VASP 6.6.1", "structure_from": "vdW-DF-cx", "calculation": "small strains", "values": {"bulk modulus": 128, "isotropic shear modulus": 77.5, "isotropic Young's modulus": 194, "isotropic Poisson's ratio": 0.248, "elastic constant C₁₁": 242, "elastic constant C₁₂": 71.4, "elastic constant C₁₃": 71.4, "elastic constant C₃₃": 242, "elastic constant C₄₄": 72.9, "elastic constant C₆₆": 72.9}}, {"method": "vdW-DF2", "program": "VASP 6.6.1", "structure_from": "vdW-DF2", "calculation": "small strains", "values": {"bulk modulus": 83.3, "isotropic shear modulus": 58.2, "isotropic Young's modulus": 142, "isotropic Poisson's ratio": 0.217, "elastic constant C₁₁": 166, "elastic constant C₁₂": 41.9, "elastic constant C₁₃": 41.9, "elastic constant C₃₃": 166, "elastic constant C₄₄": 55.8, "elastic constant C₆₆": 55.8}}, {"method": "vdW-DF3-opt2", "program": "VASP 6.6.1", "structure_from": "vdW-DF3-opt2", "calculation": "small strains", "values": {"bulk modulus": 121, "isotropic shear modulus": 75.1, "isotropic Young's modulus": 187, "isotropic Poisson's ratio": 0.243, "elastic constant C₁₁": 230, "elastic constant C₁₂": 66.4, "elastic constant C₁₃": 66.4, "elastic constant C₃₃": 230, "elastic constant C₄₄": 70.9, "elastic constant C₆₆": 70.9}}], "meta-GGAs": [{"method": "LAK", "program": "VASP 6.6.1", "structure_from": "LAK", "calculation": "small strains", "values": {"bulk modulus": 107, "isotropic shear modulus": 75.5, "isotropic Young's modulus": 183, "isotropic Poisson's ratio": 0.214, "elastic constant C₁₁": 210, "elastic constant C₁₂": 54.8, "elastic constant C₁₃": 54.8, "elastic constant C₃₃": 210, "elastic constant C₄₄": 74.0, "elastic constant C₆₆": 74.0}}, {"method": "MS2", "program": "VASP 6.6.1", "structure_from": "MS2", "calculation": "small strains", "values": {"bulk modulus": 131, "isotropic shear modulus": 84.0, "isotropic Young's modulus": 207, "isotropic Poisson's ratio": 0.235, "elastic constant C₁₁": 251, "elastic constant C₁₂": 70.6, "elastic constant C₁₃": 70.6, "elastic constant C₃₃": 251, "elastic constant C₄₄": 80.1, "elastic constant C₆₆": 80.1}}, {"method": "OFR2", "program": "VASP 6.6.1", "structure_from": "OFR2", "calculation": "small strains", "values": {"bulk modulus": 136, "isotropic shear modulus": 81.7, "isotropic Young's modulus": 204, "isotropic Poisson's ratio": 0.249, "elastic constant C₁₁": 255, "elastic constant C₁₂": 76.2, "elastic constant C₁₃": 76.2, "elastic constant C₃₃": 255, "elastic constant C₄₄": 77.0, "elastic constant C₆₆": 77.0}}, {"method": "revTPSS", "program": "VASP 6.6.1", "structure_from": "revTPSS", "calculation": "small strains", "values": {"bulk modulus": 126, "isotropic shear modulus": 77.0, "isotropic Young's modulus": 192, "isotropic Poisson's ratio": 0.246, "elastic constant C₁₁": 238, "elastic constant C₁₂": 69.6, "elastic constant C₁₃": 69.6, "elastic constant C₃₃": 238, "elastic constant C₄₄": 72.6, "elastic constant C₆₆": 72.6}}, {"method": "r²SCAN", "program": "our DFT code", "structure_from": "r²SCAN", "calculation": "small strains", "values": {"bulk modulus": 128, "isotropic shear modulus": 84.0, "isotropic Young's modulus": 207, "isotropic Poisson's ratio": 0.231, "elastic constant C₁₁": 249, "elastic constant C₁₂": 67.9, "elastic constant C₁₃": 67.9, "elastic constant C₃₃": 249, "elastic constant C₄₄": 79.9, "elastic constant C₆₆": 79.9}, "vCPU_hours": 1.7, "longest_run": "Our DFT code, r²SCAN relaxation in a fixed cell for the elastic constants (16 atoms, 9×9×9 k-mesh, 4 steps): 3.4 min on 16 vCPUs (AMD EPYC)"}, {"method": "r²SCAN", "program": "VASP 6.6.1", "structure_from": "r²SCAN", "calculation": "small strains", "values": {"bulk modulus": 128, "isotropic shear modulus": 83.5, "isotropic Young's modulus": 206, "isotropic Poisson's ratio": 0.232, "elastic constant C₁₁": 248, "elastic constant C₁₂": 67.8, "elastic constant C₁₃": 67.8, "elastic constant C₃₃": 248, "elastic constant C₄₄": 79.5, "elastic constant C₆₆": 79.5}}, {"method": "r²SCAN+D3", "program": "our DFT code", "structure_from": "r²SCAN+D3", "calculation": "small strains", "values": {"bulk modulus": 134, "isotropic shear modulus": 86.0, "isotropic Young's modulus": 212, "isotropic Poisson's ratio": 0.235, "elastic constant C₁₁": 258, "elastic constant C₁₂": 71.5, "elastic constant C₁₃": 71.5, "elastic constant C₃₃": 258, "elastic constant C₄₄": 81.5, "elastic constant C₆₆": 81.5}, "vCPU_hours": 2.4, "longest_run": "Our DFT code, r²SCAN+D3 relaxation in a fixed cell for the elastic constants (16 atoms, 10×10×10 k-mesh, 4 steps): 5.6 min on 16 vCPUs (Intel Xeon)"}, {"method": "r²SCAN+D4", "program": "our DFT code", "structure_from": "r²SCAN+D4", "calculation": "small strains", "values": {"bulk modulus": 133, "isotropic shear modulus": 85.4, "isotropic Young's modulus": 211, "isotropic Poisson's ratio": 0.235, "elastic constant C₁₁": 256, "elastic constant C₁₂": 71.0, "elastic constant C₁₃": 71.0, "elastic constant C₃₃": 256, "elastic constant C₄₄": 81.1, "elastic constant C₆₆": 81.1}, "vCPU_hours": 2.1, "longest_run": "Our DFT code, r²SCAN+D4 relaxation in a fixed cell for the elastic constants (16 atoms, 9×9×9 k-mesh, 4 steps): 4.5 min on 16 vCPUs (Intel Xeon)"}, {"method": "r²SCAN+rVV10", "program": "our DFT code", "structure_from": "r²SCAN+rVV10", "calculation": "small strains", "values": {"bulk modulus": 133, "isotropic shear modulus": 85.0, "isotropic Young's modulus": 210, "isotropic Poisson's ratio": 0.236, "elastic constant C₁₁": 256, "elastic constant C₁₂": 71.3, "elastic constant C₁₃": 71.3, "elastic constant C₃₃": 256, "elastic constant C₄₄": 80.6, "elastic constant C₆₆": 80.6}, "vCPU_hours": 1.5, "longest_run": "Our DFT code, r²SCAN+rVV10 relaxation in a fixed cell for the elastic constants (16 atoms, 9×9×9 k-mesh, 5 steps): 3.0 min on 16 vCPUs (AMD EPYC)"}, {"method": "r²SCAN, Reuss's bound at 300 K", "program": "Our DFT code; the learned potential PET-OMAD; the learned potential PET-MAD; the learned potential PET-OMat", "structure_from": "r²SCAN", "calculation": "quasi-harmonic phonons", "notes": ["Learned potentials only chose its wavevectors and screened its stability."], "values": {"bulk modulus": 124}, "details": {"bulk modulus": "and 128.0 at 0 K without vibrations"}, "vCPU_hours": 3.0, "longest_run": "Our DFT code, r²SCAN single point (32 atoms, 48 k-points): 2.4 min on 16 vCPUs (Intel Xeon)"}, {"method": "SCAN", "program": "VASP 6.6.1", "structure_from": "SCAN", "calculation": "small strains", "values": {"bulk modulus": 133, "isotropic shear modulus": 84.8, "isotropic Young's modulus": 210, "isotropic Poisson's ratio": 0.237, "elastic constant C₁₁": 254, "elastic constant C₁₂": 72.3, "elastic constant C₁₃": 72.3, "elastic constant C₃₃": 254, "elastic constant C₄₄": 81.1, "elastic constant C₆₆": 81.1}}], "hybrid functionals": [{"method": "B3LYP", "program": "our DFT code", "structure_from": "B3LYP", "calculation": "small strains in a hybrid", "notes": ["Our DFT code strained the relaxed crystal in B3LYP. Its stresses are corrected for a coarse k-mesh by runs of r²SCAN."], "caution": "Some of these results are doubtful; see the notes after them.", "values": {"bulk modulus": 113, "isotropic shear modulus": 79.9, "isotropic Young's modulus": 194, "isotropic Poisson's ratio": 0.213, "elastic constant C₁₁": 226, "elastic constant C₁₂": 56.0, "elastic constant C₁₃": 56.0, "elastic constant C₃₃": 226, "elastic constant C₄₄": 76.8, "elastic constant C₆₆": 76.8}, "vCPU_hours": 5.2, "longest_run": "Our DFT code, B3LYP relaxation in a fixed cell for the elastic constants (16 atoms, 3×3×3 k-mesh, 4 steps): 7.2 min on 16 vCPUs (Intel Xeon)", "notes_on_the_results": {"notes": ["r²SCAN has next to no gap there, so that correction is rough."]}}, {"method": "HSE06", "program": "our DFT code", "structure_from": "HSE06", "calculation": "small strains in HSE06", "notes": ["Our DFT code strained the relaxed crystal in HSE06. Its stresses are corrected for a coarse k-mesh by runs of r²SCAN."], "values": {"bulk modulus": 135, "isotropic shear modulus": 88.2, "isotropic Young's modulus": 217, "isotropic Poisson's ratio": 0.232, "elastic constant C₁₁": 261, "elastic constant C₁₂": 72.1, "elastic constant C₁₃": 72.1, "elastic constant C₃₃": 261, "elastic constant C₄₄": 84.1, "elastic constant C₆₆": 84.1}, "vCPU_hours": 9.1, "longest_run": "Our DFT code, HSE06 single point for the elastic constants (16 atoms, 4×4×4 k-mesh): 7.8 min on 16 vCPUs (Intel Xeon)", "notes_on_the_results": {"notes": ["With 64 k-points on the coarse mesh in place of 27, the bulk and shear moduli are 135 and 88.2 GPa, and single strains' stiffnesses move by up to 1%."]}}, {"method": "HSE06+D3", "program": "our DFT code", "structure_from": "HSE06+D3", "calculation": "small strains in HSE06", "notes": ["Our DFT code strained the relaxed crystal in HSE06+D3. Its stresses are corrected for a coarse k-mesh by runs of r²SCAN+rVV10."], "values": {"bulk modulus": 149, "isotropic shear modulus": 92.9, "isotropic Young's modulus": 231, "isotropic Poisson's ratio": 0.242, "elastic constant C₁₁": 284, "elastic constant C₁₂": 82.0, "elastic constant C₁₃": 82.0, "elastic constant C₃₃": 284, "elastic constant C₄₄": 87.9, "elastic constant C₆₆": 87.9}, "vCPU_hours": 10, "longest_run": "Our DFT code, HSE06+D3 relaxation in a fixed cell for the elastic constants (16 atoms, 3×3×3 k-mesh, 4 steps): 11 min on 16 vCPUs (Intel Xeon)", "notes_on_the_results": {"notes": ["With 64 k-points on the coarse mesh in place of 27, the bulk and shear moduli are 149 and 92.9 GPa, and single strains' stiffnesses move by up to 1%."]}}, {"method": "HSEsol", "program": "our DFT code", "structure_from": "HSEsol", "calculation": "small strains in a hybrid", "notes": ["Our DFT code strained the relaxed crystal in HSEsol. Its stresses are corrected for a coarse k-mesh by runs of r²SCAN."], "values": {"bulk modulus": 145, "isotropic shear modulus": 92.1, "isotropic Young's modulus": 228, "isotropic Poisson's ratio": 0.239, "elastic constant C₁₁": 278, "elastic constant C₁₂": 79.0, "elastic constant C₁₃": 79.0, "elastic constant C₃₃": 278, "elastic constant C₄₄": 87.4, "elastic constant C₆₆": 87.4}, "vCPU_hours": 8.0, "longest_run": "Our DFT code, HSEsol single point for the elastic constants (16 atoms, 4×4×4 k-mesh): 6.0 min on 16 vCPUs (Intel Xeon)", "notes_on_the_results": {"notes": ["With 64 k-points on the coarse mesh in place of 27, the bulk and shear moduli are 145 and 92.1 GPa, and single strains' stiffnesses move by up to 1%."]}}, {"method": "PBE0", "program": "our DFT code", "structure_from": "PBE0", "calculation": "small strains in a hybrid", "notes": ["Our DFT code strained the relaxed crystal in PBE0. Its stresses are corrected for a coarse k-mesh by runs of r²SCAN."], "values": {"bulk modulus": 136, "isotropic shear modulus": 90.3, "isotropic Young's modulus": 222, "isotropic Poisson's ratio": 0.229, "elastic constant C₁₁": 266, "elastic constant C₁₂": 71.6, "elastic constant C₁₃": 71.6, "elastic constant C₃₃": 266, "elastic constant C₄₄": 85.9, "elastic constant C₆₆": 85.9}, "vCPU_hours": 4.0, "longest_run": "Our DFT code, r²SCAN relaxation in a fixed cell for the elastic constants (16 atoms, 8×8×8 k-mesh, 5 steps): 4.4 min on 16 vCPUs (Intel Xeon)", "notes_on_the_results": {"notes": ["With 64 k-points on the coarse mesh in place of 27, the bulk and shear moduli are 137 and 90.0 GPa, and single strains' stiffnesses move by up to 1%."]}}, {"method": "r²SCAN0", "program": "our DFT code", "structure_from": "r²SCAN0", "calculation": "small strains in a hybrid", "notes": ["Our DFT code strained the relaxed crystal in r²SCAN0. Its stresses are corrected for a coarse k-mesh by runs of r²SCAN."], "values": {"bulk modulus": 144, "isotropic shear modulus": 97.3, "isotropic Young's modulus": 238, "isotropic Poisson's ratio": 0.224, "elastic constant C₁₁": 284, "elastic constant C₁₂": 73.4, "elastic constant C₁₃": 73.4, "elastic constant C₃₃": 284, "elastic constant C₄₄": 92.4, "elastic constant C₆₆": 92.4}, "vCPU_hours": 5.7, "longest_run": "Our DFT code, r²SCAN0 single point for the elastic constants (16 atoms, 4×4×4 k-mesh): 4.9 min on 16 vCPUs (Intel Xeon)", "notes_on_the_results": {"notes": ["With 64 k-points on the coarse mesh in place of 27, the bulk and shear moduli are 143 and 96.8 GPa, and single strains' stiffnesses move by up to 2%."]}}, {"method": "r²SCANh", "program": "our DFT code", "structure_from": "r²SCANh", "calculation": "small strains in a hybrid", "notes": ["Our DFT code strained the relaxed crystal in r²SCANh. Its stresses are corrected for a coarse k-mesh by runs of r²SCAN."], "values": {"bulk modulus": 134, "isotropic shear modulus": 88.9, "isotropic Young's modulus": 218, "isotropic Poisson's ratio": 0.228, "elastic constant C₁₁": 261, "elastic constant C₁₂": 70.1, "elastic constant C₁₃": 70.1, "elastic constant C₃₃": 261, "elastic constant C₄₄": 84.6, "elastic constant C₆₆": 84.6}, "vCPU_hours": 6.1, "longest_run": "Our DFT code, r²SCANh relaxation in a fixed cell for the elastic constants (16 atoms, 3×3×3 k-mesh, 4 steps): 8.4 min on 16 vCPUs (Intel Xeon)", "notes_on_the_results": {"notes": ["With 64 k-points on the coarse mesh in place of 27, the bulk and shear moduli are 134 and 88.9 GPa, and single strains' stiffnesses move by up to 1%."]}}]}, "without_a_value": [{"methods": ["AFQMC on the volume, on r²SCAN in our DFT code"], "why": "Our set-up doesn't run it: As it's set up here, AFQMC walks closed shells at one k-point, so it takes only an insulator without moments, and this crystal isn't one."}, {"methods": ["the RPA on the bulk modulus, on r²SCAN in our DFT code"], "why": "Our set-up doesn't run it: For the cell of this crystal, with 16 atoms in 307 Å³, one of the RPA's runs could outlast the 20 hours on 32 vCPUs that a run is given here. The time also goes by a cell's electrons and its symmetry, and is longer for a metal, a magnet or a narrow gap, which take a finer k-mesh here. That goes by its ground state in r²SCAN, and not by the real crystal."}]}